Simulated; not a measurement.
{"formula": "YAu3", "space_group": "Pmmn", "property": "relaxed structure and ground state", "method": {"name": "revPBE+D3", "program": "dft", "in_general": "The crystal is relaxed with density functional theory in a plane-wave PAW code, using revPBE+D3, with spin. That is revPBE, a GGA functional, with the D3(BJ) correction for dispersion forces. DFT starts from a learned potential's guess (PET-MAD or PET-OMat) where that lies near the starting structure, and from the starting structure too where the guess goes far. A few collinear magnetic orders are tried wherever a moment survives, and the relaxation keeps the starting symmetry unless such an order lowers it. All this is at 0 K, for perfectly ordered crystals, without zero-point energy, spin–orbit coupling or a Hubbard U."}, "structure": {"origin_choice": 2, "cell": {"a": 4.952, "b": 6.035, "c": 5.097}, "sites": [["Y", "2a", 0.25, 0.25, 0.157], ["Au", "2b", 0.25, 0.75, 0.1683], ["Au", "4e", 0.25, 0.5047, 0.6621]], "relaxed_in": "revPBE+D3", "starting_structure": "a calculated one from the Materials Project", "before_relaxation": {"space_group": "Pmmn", "origin_choice": 2, "cell": {"a": 5, "b": 6.228, "c": 5.103}, "sites": [["Y", "2a", 0.25, 0.25, 0.1555], ["Au", "2b", 0.25, 0.75, 0.1691], ["Au", "4e", 0.25, 0.5077, 0.6614]]}}, "values": {"volume_Å3_per_atom": 19.04, "density_g_per_cm3": 14.82, "formation_energy_eV_per_atom": -0.717, "band_gap_eV": 0.0, "magnetic_order": "none"}, "notes_on_the_results": {"notes": ["Relaxed YAu₃: space group Pmmn, 8 atoms in the primitive cell, 19.04 Å³ per atom, 14.82 g/cm³", "Neighbours: Y has 12 Au at 2.95 to 3.03 Å [anticuboctahedron]. Au1 has 8 Au (2 at 2.92, 2 at 2.97 and 4 at 3.04 Å) and 4 Y (2 at 2.98 and 2 at 3.02 Å) [anticuboctahedron]. Au2 has 8 Au at 2.92 to 3.07 Å and 4 Y (1 at 2.95, 1 at 3.00 and 2 at 3.03 Å) [anticuboctahedron].", "Formation energy: −0.717 eV per atom, from hcp Y (space group P6_3/mmc) and fcc Au (space group Fm-3m).", "Magnetism: no moments. No lower state came from starting with parallel spins.", "Band gap (revPBE+D3): none, so it is a metal. The density of states at the Fermi level, averaged over about 0.1 eV, is 0.33 per eV per atom."]}, "run_times": {"this_calculation": ["revPBE+D3 single point, 5 runs (8 atoms): from 4 s (200 k-points, light settings) to 10 s (588 k-points) on 4 vCPUs (AMD EPYC), summing to 35 s.", "revPBE+D3 relaxation (8 atoms, 240 k-points, 6 steps): 43 s on 4 vCPUs (AMD EPYC).", "revPBE+D3 relaxation (8 atoms, 588 k-points, 4 steps): 7 s on 16 vCPUs (AMD EPYC).", "revPBE+D3 single point with band energies (8 atoms, 300 k-points, bands at 270 k-points): 45 s on 4 vCPUs (AMD EPYC).", "s-dftd3, D3 dispersion energies at several volumes (8 atoms): 1 s on 4 vCPUs (Intel Xeon).", "Together these used 10 vCPU-minutes."]}}